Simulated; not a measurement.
{"formula": "KCeSiS4", "space_group": "P2_1/m", "property": "surface energy and band edges", "of": {"face": "(0 1 1)", "termination": "KS, with S at 0.21 Å beneath it as cut"}, "method": {"name": "r²SCAN+rVV10 on a slab", "program": "dft", "known_error": "Magnets with a gap are untested, and on ten faces of other crystals ionisation energies were on average 0.8 eV too low in r²SCAN and 0.4 eV off in HSE06, and up to 1.7 and 1.1 too low."}, "notes": ["The slab was started in the crystal's magnetic order, and no other was tried at the face.", "Its f electrons can settle in other orbitals than the crystal's, which isn't checked directly. In our tests that moved a metal's surface energy by about 0.1 J/m², and made an oxide's far too high.", "The moments are sizes, for each element's outermost atoms, however deep those lie. Each is within a sphere whose radius is about 0.4 of its atom's shortest bond, so a change in that bond at the face changes the value by that alone.", "The cut breaks 8.8 K–S (3.25 to 3.41 Å) and 5.8 Ce–S (2.93 to 3.43 Å) bonds per nm², for the two new faces together.", "The slab's atoms weren't shaken in DFT, so any distortion that orders the orbitals at the face may have been missed. In our tests with a U on six faces whose ions have a choice of orbitals, shaking lowered two surface energies, by 12 and 23%.", "The slab is bare and stoichiometric. A learned potential (PET-OMat) chose its cut and starting positions, from which r²SCAN+rVV10 relaxed it, with its middle held. A reconstruction may have been missed.", "The remaining notes are on the crystal's structure and ground state.", "r²SCAN leaves the 4f electron of trivalent Ce at the Fermi level, which can make an insulator a metal. A partly filled 4f shell has several states in r²SCAN, and a calculation can end in one that is up to 0.1 eV per atom above the lowest.", "r²SCAN+rVV10 can choose the wrong magnetic order, or give one to a crystal that really has none."], "caution": "Some of these results are doubtful; see the notes after them.", "values": {"surface_energy_J_per_m2": 0.35, "ionisation_energy_eV": 4.07, "electron_affinity_eV": 3.22, "gap_at_face_eV": 0.84, "tensile_surface_stress_averaged_over_directions_N_per_m": 0.2, "outer_atoms_move_out_from_slab_middle_A": {"S": -0.21, "K": -0.06}, "moment_within_spheres_of_topmost_atoms_μB": {"Ce": 1.0}, "their_moment_within_spheres_in_the_crystal_μB": {"Ce": 0.99}}, "structure": {"cell": {"a": 6.53, "b": 6.539, "c": 8.581, "beta": 107.59}, "sites": [["K", "2e", 0.2251, 0.25, 0.4336], ["Ce", "2e", 0.2651, 0.25, 0.9468], ["Si", "2e", 0.7112, 0.25, 0.8116], ["S", "2e", 0.8952, 0.25, 0.064], ["S", "2e", 0.9071, 0.25, 0.6575], ["S", "4f", 0.501, 0.0029, 0.2288]], "relaxed_in": "r²SCAN+rVV10", "starting_structure": "a measured one from the Crystallography Open Database", "slab": {"atoms": 56, "thickness_A": 20.4, "surface_cell": {"a": 6.53, "b": 10.79, "gamma": 76.1}}}, "ground_state": {"method": "r²SCAN+rVV10", "program": "dft", "energy_above_hull_meV_per_atom": 0, "magnetic_order": "ferromagnetic", "kind_of_order_is_decided_in_this_method": false}, "notes_on_the_results": {"notes": ["Those differ slightly, which adds to the error of any difference between the runs, and can by itself fail a check.", "A calculation of the band edges in HSE06 failed.", "The remaining notes are on the crystal's structure and ground state.", "The magnetic order is undecided, since the lowest states are too close to rank with confidence.", "Beside the open 4f shell of trivalent Ce, the gap in r²SCAN+rVV10 usually opens at the 4f levels, and one of this size was typically a third of HSE06's in our tests."]}, "run_times": {"this_property": ["The learned potential PET-OMat, first guess at the structure, which DFT may not use (14 atoms): 12 s on 4 vCPUs (AMD EPYC).", "The learned potential PET-OMat, screening and relaxations of candidate slabs, 3 runs (at most 96 atoms): from 83 s (1 face) to 4.9 min (13 faces) on 16 vCPUs (AMD EPYC), summing to 7.8 min.", "r²SCAN+rVV10 relaxation in a fixed cell, 2 runs (16 k-points, spin-polarised, cell with vacuum, 4 steps): 8.6 min (28 atoms) and 18 min (42 atoms) on 16 vCPUs (Intel Xeon).", "r²SCAN+rVV10 single point, 5 runs (spin-polarised): from 93 s (14 atoms, 5×5×5 k-mesh) to 67 min (42 atoms, 25 k-points, cell with vacuum) on 16 vCPUs, summing to 93 min.", "r²SCAN+rVV10 single point with band energies, 2 runs (spin-polarised): 45 s (14 atoms, 60 k-points, bands at 1 k-point) and 59 min (42 atoms, 25 k-points, bands at 16 k-points, cell with vacuum) on 16 vCPUs (Intel Xeon).", "r²SCAN+rVV10 single point with band energies (14 atoms, 24 k-points, bands at 1 k-point, spin-polarised): 81 s on 4 vCPUs (Intel Xeon).", "HSE06 single point with band energies (14 atoms, 24 k-points, bands at 4 k-points, spin-polarised): 6.6 min on 16 vCPUs (Intel Xeon).", "HSE06 single point, with its SCF unconverged, 6 runs (spin-polarised, cell with vacuum): from 1.7 min (28 atoms, 6 k-points) to 9.6 min (28 atoms, 9 k-points) on 16 vCPUs, summing to 31 min.", "r²SCAN+rVV10 relaxation in a fixed cell, 4 runs (12 k-points, spin-polarised, cell with vacuum): from 1.8 min (28 atoms, 5 steps) to 5.7 min (42 atoms, 6 steps) on 16 vCPUs (Intel Xeon), summing to 16 min.", "r²SCAN+rVV10 single point, 7 runs (spin-polarised): from 21 s (28 atoms, 6 k-points, cell with vacuum) to 3.9 min (56 atoms, 15 k-points, cell with vacuum) on 16 vCPUs, summing to 10 min.", "r²SCAN+rVV10 single point with band energies, 2 runs (spin-polarised, cell with vacuum): 99 s (56 atoms, 15 k-points, bands at 17 k-points) and 3.0 min (42 atoms, 20 k-points, bands at 20 k-points) on 16 vCPUs.", "Together these used 68 vCPU-hours.", "These runs were for 3 cuts of its faces together."]}}